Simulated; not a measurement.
{"formula": "Sr2TaO3N", "space_group": "Cmcm", "property": "vacancy", "of": {"defect": "O vacancy", "site": ["O", "4a", 0, 0, 0], "charge": 0}, "method": {"name": "r²SCAN supercell, relaxed in a fixed cell", "program": "dft", "known_error": "In 25 pure metals the vacancy's energy was 0.3 eV from the measured one on average and up to 1.1 eV off, and O's in twelve oxides 0.8 eV and up to 1.9; no alloy or metallic compound was checked, and of magnetic compounds only two oxides, whose O vacancies were 0.3 and 0.9 eV too high."}, "notes": ["It is in a supercell of 84 atoms that repeats every 11.4 Å.", "In the compound the chemical potential of O is at most its element's, and wherever it is lower, the vacancy costs less by as much.", "This functional tends to spread electrons that may really be localised, with a distortion and a deep level, and no starting structure was made to localise a single one.", "Only the neutral defect was calculated, though in a crystal with a gap a charged one may cost less.", "An element's sites are numbered in the order in which the structure lists them.", "The values leave out spin–orbit coupling.", "The remaining notes are on the crystal's structure and ground state.", "The gap in r²SCAN is typically 20 to 30% too narrow, by our tests."], "caution": "Some of these results are doubtful; see the notes after them.", "structure": {"cell": {"a": 12.502, "b": 5.778, "c": 5.718}, "sites": [["Sr", "8g", 0.1444, 0.2299, 0.25], ["Ta", "4c", 0, 0.7319, 0.25], ["O", "4a", 0, 0, 0], ["O", "8g", 0.1604, 0.775, 0.25], ["N", "4b", 0, 0.5, 0]], "relaxed_in": "r²SCAN", "starting_structure": "a calculated one from the Open Quantum Materials Database"}, "values": {"formation_energy_with_its_atom_put_in_its_element_eV": 5.56, "the_same_with_no_atom_moved_eV": 6.53, "element_as": "O₂ molecules", "change_of_net_moment_muB": null}, "ground_state": {"method": "r²SCAN", "program": "dft", "energy_above_hull_meV_per_atom": 0, "magnetic_order": "none"}, "notes_on_the_results": {"notes": ["Of the sites that DFT relaxed, the cheapest is O1. The energy with no atom moved is rough, since it adds the gain by relaxing as found on the relaxation's coarser k-points.", "Relaxing moves the nearest atoms: 2 Ta by 0.04 Å outwards.", "It has no moment. A state with 1.0 μB lies 0.37 eV lower in this cell. It was set aside, since it lies higher once each has its estimated correction for band filling. That estimate is rough for such a vacancy, so its moment is unsure. The crystal's gap in r²SCAN is 1.39 eV, and the vacancy leaves 2.0 electrons in the conduction band or near it. Electrons or holes crowd the band of so small a cell, and an estimate of that, 0.92 eV, has been taken off the energy. Even so, the vacancy's energy can lie 0.5 eV from a lone one's.", "The final run's finer k-points lowered the vacancy's energy by 0.13 eV, which is included. A learned potential (PET-OMat) gave DFT its first guesses. It finds the crystal itself ready to distort, which may be its own error, so it didn't look for other minima, and one may be lower. Also relaxed: O2, 0.32 eV higher, but 0.25 eV lower without our estimates for crowded bands (its largest move is Sr's 0.15 Å and its highest filled level lies about 1.7 eV above the valence band)."]}, "run_times": {"this_property": ["The learned potential PET-OMat, relaxations of a supercell with a vacancy (83 atoms, 2 defect positions): 56 s on 16 vCPUs (Intel Xeon).", "r²SCAN relaxation in a fixed cell, 5 runs (8 k-points): from 47 s (83 atoms, spin-polarised, 5 steps) to 83 s (83 atoms, spin-polarised, 4 steps) on 16 vCPUs (Intel Xeon), summing to 5.0 min.", "r²SCAN single point, 8 runs (83 atoms): from 27 s (8 k-points) to 2.5 min (16 k-points, spin-polarised) on 16 vCPUs (Intel Xeon), summing to 10 min.", "r²SCAN single point, 2 runs (14 atoms): 9 s (48 k-points) and 21 s (96 k-points) on 4 vCPUs (Intel Xeon).", "Together these used 4.3 vCPU-hours.", "Its runs, timed or not, include those on the perfect crystal, but not any shared ones behind its element's energy."]}}